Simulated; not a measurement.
{"fragment": "Mo(N(CH3)2)2", "formula": "MoC4H12N2", "covered_by": "Si*, 24 in the cell, or 14.5 a nm²", "face": "tetragonal MoSi₂(112)", "about": "Part of a network of reactions for the thermal atomic layer deposition of MoSi2 on itself. The slab was cut from the crystal at rev-vdW-DF2's lattice (a = 3.215, c = 7.867 Å), and is 8.3 Å thick, with its lowest 57% of atoms held and Si outermost. In rev-vdW-DF2 it had the lowest surface energy of 19 endings of 9 low-index faces that aren't polar, each in its smallest cell, at chemical potentials midway between those of the film's equilibria with its two neighbouring solids. In rev-vdW-DF2's tests of this slab with Cl, CO and an adatom, a finer k-mesh than the energies' moved an energy of adsorption by up to 0.02 eV (1.8%), a wider cell (where the site was the same) by 0.03 eV (2.3%), and more held layers by 0.09 eV (7.4%), where the percentages are of those energies' mean size. Its outer atoms shift off their symmetric places, in patterns that lie within 0.02 eV a cell of one another. The film is taken to be this form of the crystal, though it may grow in another, or be amorphous.", "method": "Plane-wave PAW DFT in our DFT code. rev-vdW-DF2 made the structures and vibrations, from starts that learned potentials proposed, and r²SCAN+rVV10, optB88-vdW and RPBE are single points on those structures. optB88-vdW is close kin to rev-vdW-DF2, so their agreement shows little. RPBE has no dispersion, so it binds large fragments too weakly, to the slab and to each other. A star marks what is adsorbed. Energies are electronic, with no zero-point energy unless they say so. PET-MAD ran with D3 dispersion. The slab is Mo32Si80, with its lowest 64 atoms held, in a cell of 1.65 nm² by 27.5 Å, with a dipole correction. Its k-mesh is 2×2 shifted for structures and 2×2 shifted for energies, which are extrapolated from a Gaussian smearing of 0.2 eV. Each energy had a search for lower electronic states. rev-vdW-DF2's also tested for a magnet, and the other methods have spin only where it found one. In a bond or a structure the slab's atoms are marked (s) and the layer's (l), and z is from the slab's highest atom under the layer alone. Atoms count as bonded within 1.22 times the sum of their covalent radii plus 0.1 Å, and hollows of different stacking aren't told apart. Wavenumbers are with the slab held still, so by the reduced mass the stretch of a bond to one of its atoms is too low, by up to about half where that atom is much the lighter. The layer is held still too, so the stretch of a heavy atom's bond to one of its light atoms can be several times too low. The layer serves as the surface. Its atoms stay near their places in the lowest arrangement found in which all touch the slab, and none of the slab's moves by over about 1.8 Å. Each energy is taken against that layer alone. Whatever the equation names is added to the whole layer. Whether such a layer would form, or last at a process's temperature, isn't tested here.", "the_layer_alone_in_rev-vdW-DF2": {"copies_by_their_bonds": {"Si to 1 Si": 8, "Si to 1 Mo and 2 Si": 6, "Si to 3 Si": 3, "Si to 1 Mo and 4 Si": 2, "Si to 1 Mo and 1 Si": 1, "Si to 2 Mo and 4 Si": 1, "Si to 4 Si": 1, "Si to 1 Mo and 3 Si": 1, "no bond to the slab": 1}, "contacts_of_bonding_length_between_copies": {"Si–Si": 31}, "it_rebuilds_the_face": "It moves atoms of the slab by up to about 1.4 Å."}, "known_errors": ["Against 9 binding energies of H, O and small molecules on Ru, Rh and Ir, derived from measurements, the mean absolute error was 0.33 eV (29% of the mean size) in rev-vdW-DF2, 0.49 (43%) in r²SCAN+rVV10, 0.33 (29%) in optB88-vdW and 0.29 (25%) in RPBE. In rev-vdW-DF2, all of them were too strong. RPBE's error is mostly that of NH₃ and two alkanes, which it binds too weakly or not at all. In rev-vdW-DF2, 7 differences between them of over 0.2 eV (0.61 on average) were 25% off, and 100% had the right sign. So rev-vdW-DF2 missed our pass mark (0.2 eV and 25%, with differences under 50% off and 85% right in sign). Trends between faces are barely tested. No measured case had a halogen, a precursor or a large ligand, or was on Mo or a compound.", "In all 26 whole reactions that were checked against tabulated enthalpies (of metal halides, carbonyls and RuO₄), all four methods put the way from the gaseous precursor to the film too far uphill, by a mean 1.6 to 1.9 eV a molecule (47% to 57% of the mean size). Their spread doesn't show this error, and how it's shared among the steps is unknown.", "That check is of clean faces. Among spectators only two values were checked, water's binding among O on Ru and CO's barrier to burning among O on Rh (with 0.44 of a layer, against the measured 0.5), and the mean absolute error was 0.18 eV (20% of the mean size) in rev-vdW-DF2, 0.33 (37%) in r²SCAN+rVV10, 0.18 (21%) in optB88-vdW and 0.27 (30%) in RPBE. These are too few for a pass.", "A lower arrangement may exist. A fragment that is no step's reactant has seldom had such a start.", "Of 161 random states and tops on covered faces, a search twice as long from another seed found one lower by over 0.1 eV for 29 (18%), by 1.12 eV at most, and only a higher one for 25. It found one for 1 of the 2 that had none.", "In 14 random cases with no spin in the narrower cells, VASP's r²SCAN+rVV10 gave the saddles' heights over their two ends within 0.008 eV of this program's on average (1.0% of their mean size), and 0.04 eV at worst."], "search": "The learned potential PET-MAD relaxed 112 starts, and then 96 changes to the lowest. Another learned potential relaxed the lowest again, with more starts. DFT relaxed 2 of the proposed structures.", "reaction": "Mo(solid) + 4 CH4(g) + 2 NH3(g) → Mo(N(CH3)2)2* + 5 H2(g)", "its_energy_eV": {"covered": {"rev-vdW-DF2": 2.82, "r²SCAN+rVV10": 3.25, "optB88-vdW": 2.67, "RPBE": 4.88, "range": "2.21 eV, 65% of their mean size (0.58 eV without RPBE)", "signs": "agree"}, "clean": {"rev-vdW-DF2": 1.38, "r²SCAN+rVV10": 1.56, "optB88-vdW": 1.25, "RPBE": 3.37}}, "rise_from_the_clean_face_eV": {"rev-vdW-DF2": 1.45, "r²SCAN+rVV10": 1.69, "optB88-vdW": 1.42, "RPBE": 1.52, "range": "0.27 eV, 18% of their mean size (0.27 eV without RPBE)", "signs": "agree"}, "in_rev-vdW-DF2": {"bonded": "Mo to 5 Si; N to 1 Si (×2)", "bonded_on_the_clean_face": "Mo to 2 Mo and 5 Si; N to 1 Si (×2)", "bonds_to_the_slab_Å": {"Mo1–Si(l)": [2.39, 2.4, 2.5, 2.53, 2.58], "N6–Si(l)": [1.82], "N15–Si(l)": [1.85]}, "own_bonds_Å": {"Mo1–N6": 2.37, "C2–N6": 1.48, "N6–C7": 1.48, "Mo1–N15": 2.29, "C11–N15": 1.48, "N15–C16": 1.47}, "bader_charge_e": -0.94, "bader_charges_e": {"Mo1": 0.41, "C2": 0.31, "N6": -1.37, "C7": 0.31, "C11": 0.31, "N15": -1.35, "C16": 0.32}, "work_function_eV": {"the_layer_alone": 4.71, "with_it": 3.78}, "structure_Å": "Mo1 0.00 0.00 2.47; C2 -0.35 2.16 4.92; H3 -0.20 1.50 5.79; H4 -1.38 2.04 4.55; H5 -0.21 3.20 5.25; N6 0.62 1.81 3.86; C7 1.99 1.93 4.40; H8 2.16 1.15 5.16; H9 2.14 2.92 4.87; H10 2.73 1.81 3.61; C11 0.15 -2.36 4.64; H12 0.76 -2.82 3.85; H13 -0.36 -3.16 5.21; H14 0.81 -1.80 5.32; N15 -0.84 -1.43 4.04; C16 -1.73 -0.93 5.10; H17 -1.14 -0.47 5.91; H18 -2.44 -0.19 4.70; H19 -2.32 -1.76 5.54; Si(l) -0.47 0.80 0.25; Si(l) -1.63 -1.90 2.43; Si(l) 2.49 -0.51 2.07; Si(l) 0.26 2.50 2.21; Si(l) 0.63 -1.62 0.83"}, "notes": ["Some of the clean face's values are from a cell of another width."], "doubts": ["Some of these results are doubtful; see the notes after them."], "notes_on_the_results": {"doubts": ["Mo(N(CH3)2)2* moves distant atoms of the slab or the layer by up to 0.67 Å, so its energy may include a change of the face itself."]}, "run_times": ["a search for a fragment's layers with the learned potential PET-MAD (151 atoms): 5,990 s on 16 vCPUs (AMD EPYC).", "anneals by molecular dynamics, and relaxations with a learned potential, and not DFT (136 atoms): 129 s on one shared H100.", "relaxations with a learned potential, and not DFT, 2 runs (136 to 155 atoms): 2 to 58 s each on one shared H100.", "rev-vdW-DF2 relaxation of a slab in our DFT code, 7 runs (136 to 155 atoms): 107 to 591 s each on 16 vCPUs (AMD EPYC, Intel Xeon).", "rev-vdW-DF2 single point on a slab in our DFT code, with a search for lower electronic states, 4 runs (136 to 155 atoms): 79 to 205 s each on 16 vCPUs (AMD EPYC, Intel Xeon).", "a search for a fragment's poses with the learned potential PET-MAD (155 atoms): 1,780 s on 16 vCPUs (AMD EPYC).", "r²SCAN+rVV10 single point on a slab in our DFT code, with a search for lower electronic states, 2 runs (136 to 155 atoms): 154 to 245 s each on 16 vCPUs (Intel Xeon).", "optB88-vdW single point on a slab in our DFT code, with a search for lower electronic states, 2 runs (136 to 155 atoms): 79 to 83 s each on 16 vCPUs (Intel Xeon).", "RPBE single point on a slab in our DFT code, with a search for lower electronic states, 2 runs (136 to 155 atoms): 26 to 53 s each on 16 vCPUs (AMD EPYC).", "rev-vdW-DF2 force constants of an adsorbate by finite differences in our DFT code, 4 runs (155 atoms): 687 to 1,152 s each on 16 vCPUs (AMD EPYC, Intel Xeon)."]}